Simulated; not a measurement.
{"film": "amorphous InGaZnO₄ (cooled at 3 K/ps)", "defect": "an oxygen vacancy", "method": "Plane-wave PAW DFT in VASP 6.6.1, with the potentials In_d, Ga_d_GW, Zn, O and H, at 450 eV, in a periodic amorphous cell of about 72 metal atoms, made self-consistent at the one k-point (¼, ¼, ¼). Each run begins with a rough one in PBEsol, which in a charged cell gives a BRMIX warning, as it starts from neutral atoms. Every run is a single point at a structure that r²SCAN relaxed in our DFT code, in a cell that a learned potential had quenched. A defect's structure is a minimum from a search about one site. It needn't be the lowest there, nor its charge the stable one. The cell has one defect for about 100 O, and a uniform background cancels any charge. Its O are matched to the perfect film's by the least movement, which also names any vacant site, and a distance from the defect is from the nearest of that site and its H. r²SCAN and LAK are meta-GGAs, and HSE06 is a screened hybrid. A shift is a core electron's binding energy, as XPS sees it, less its element's mean in the perfect cell. An initial-state shift has no hole, and is that of the depth of r²SCAN's 1s level, for the metals too. A shift with the hole comes from the cost in total energy of taking an electron from one atom's O 1s, In 3d, Ga 2p or Zn 2p shell and out of the cell, while the valence electrons relax, without spin, and the atoms and the other core electrons are held. That cost less the 1s level's depth is set against its mean over eight O, or two atoms of that metal, drawn at random from the perfect cell, and the difference is added to the initial-state shift. A defect's cell is aligned with the perfect one on the levels of the half of the atoms that lie furthest from the defect. The atoms described are any hydroxyl's O, the nearest metal to any H on metal and, where electrons are trapped, the nearby metal or pair of metals whose spheres gain most s electrons in r²SCAN. Beside an H, those must also match the metals that hold the electrons in our DFT code. If that leaves no O or no metal, the most changed one is added, which is that within 4 Å whose 1s level the defect moves most, up or down. In, Ga and Zn count as bonded to O within 2.65, 2.35 and 2.5 Å, and to H within 2.45, 2.2 and 2.25, and H to O within 1.3.", "film's_making": "The film is modelled by 8 cubic, periodic and stoichiometric cells of 168 atoms, with no surface and no hydrogen of their own. A learned potential cooled each from a melt, at 3 K/ps from 1,900 to 700 K, at no pressure. r²SCAN relaxed the cells to zero pressure, though a cube keeps a shear stress of about 1 GPa, and aged them: it put a vacancy (neutral, and +2) or a proton at each O, or a hydride beside each metal atom, relaxed, undid that and relaxed again, and kept any form that was over 0.04 eV lower with no O–O or metal–metal bond. A wider search can still find lower ones. A sputtered or ALD film isn't made so, and its structure may differ.", "known_errors": "An initial-state shift can have the wrong sign beside a defect: in our first 450 or so defects, r²SCAN's hole added 0.4 to 1.0 eV at a hydroxyl, and took 0.3 to 1.0 eV from a metal with trapped electrons, 0.2 ± 0.1 from a hydride's metal and 0.1 ± 0.2 from an O beside a vacancy. Beside a charged defect that was alone, with no free carriers, the shifts would be roughly 0.2 eV higher for each positive charge and lower for each negative one, which can be 100% of them, and that isn't added. The few drawn atoms leave the zero of the shifts with a hole unsure by about 0.04 eV, or 8% of a shift of 0.5 eV. In five defects' cells, a cutoff of 600 eV or four k-points moved r²SCAN's shifts by at most 0.01 eV, or 2% of their mean size. Between gases, such shifts were within about 5% of those of PySCF with all electrons, though each metal had only two or three gases. No larger cell was tried, and no second code has repeated a film.", "lab_check": "Against hydroxyls' measured O 1s shifts in eight crystalline hydroxides and oxyhydroxides, r²SCAN's were 14% (0.16 eV) off on average, mostly too small, which passes our bar of 25%. LAK's and HSE06's were 12% off. In amorphous InGaZnO₄, ZnGa₂O₄ and ZnAl₂O₄, seven separations of O 1s from a metal's line, less the same in that metal's own oxide, were 92% (0.23 eV) off in r²SCAN, which misses that bar, though the sources themselves scatter by 0.1 to 0.3 eV. The shifts of metal–metal bonds in GaSe and InSe had the right sign and were 33% too small, but are too few for a test. No shift at a vacancy or a hydride was checked.", "series": "XPS shifts: oxygen vacancies in amorphous InGaZnO₄ (cooled at 3 K/ps)", "cell": {"name": "cell 3, site 115", "atoms_with_no_defect": "In24 Ga24 Zn24 O96", "side_Å": 12.85, "film's_density_g/cm³": 5.88}, "charge": "+2", "metals_about_the_vacant_site_in_the_perfect_film": "GaZn2", "atoms_within_4_Å_of_the_defect_or_described_below,_by_their_numbers_in_this_cell,_xyz_in_Å": "the vacant site: 0.00 0.00 0.00; O 157: -1.80 0.67 0.23; Ga 38: -0.45 1.77 0.76; Zn 50: 1.73 0.26 -1.19; O 163: 0.64 1.87 -0.78; O 138: 1.04 1.46 1.82; Zn 66: -1.62 -2.15 0.30; O 85: 2.77 -0.22 0.45; O 165: -1.04 0.47 -2.79; O 153: 1.40 -1.12 -2.50; Ga 25: 1.79 -0.05 2.54; O 79: -1.39 -2.29 -1.61; Ga 32: -0.40 -1.31 -2.81; In 18: -2.81 0.66 -1.55; O 113: -2.28 -1.46 1.97; O 86: 1.70 -1.90 2.35; Ga 40: 2.85 -2.04 0.90; In 21: -0.17 2.63 -2.48; O 119: -0.29 -3.58 0.51; Zn 62: -3.43 -0.04 1.23; O 144: -1.40 2.95 1.85; O 128: 0.32 -0.08 3.80", "about_this_form": ["This form is a minimum in r²SCAN, but not in HSE06. Relaxing it in HSE06 in our DFT code led to another structure, with a move of 0.8 Å and a formation energy about 0.5 eV lower. All values here, HSE06's included, are at r²SCAN's structure.", "A wider search in r²SCAN has since found a lower form at this site and charge.", "The film doesn't go back once this defect is undone, so its changes include a lasting rearrangement."], "atoms": [{"line": "O 1s of atom 153", "is": "the most changed O within 4 Å", "neighbours_(and_how_many_O_each_metal_has)": "Ga at 1.84 Å (4 O), Zn at 1.94 Å (4 O), In at 2.14 Å (6 O)", "from_the_defect_Å": 3.08, "in_the_perfect_film": "Ga at 1.82 Å (4 O), Zn at 2.04 Å (4 O), In at 2.14 Å (6 O), Zn at 2.24 Å (4 O)", "moved_from_there_Å": 0.29, "initial-state_shift_in_r²SCAN_eV": -0.19, "of_which_the_change_from_the_perfect_film_eV": -0.47, "shift_with_the_hole_eV": {"r²SCAN": -0.25, "LAK": -0.25, "HSE06": -0.27}}, {"line": "Ga 2p of atom 32", "is": "the most changed metal within 4 Å", "neighbours": "O at 1.84, 1.84, 1.86 and 1.90 Å; nearest metal Zn at 3.08 Å", "from_the_defect_Å": 3.13, "in_the_perfect_film": "O at 1.81, 1.82, 1.87 and 1.90 Å; nearest metal In at 2.89 Å", "moved_from_there_Å": 0.37, "initial-state_shift_in_r²SCAN_eV": -0.42, "of_which_the_change_from_the_perfect_film_eV": -0.47, "shift_with_the_hole_eV": {"r²SCAN": -0.45, "LAK": -0.44, "HSE06": -0.46}}], "other_atoms_within_4_Å": {"columns": "the atom (and its neighbours), its distance from the defect in Å, its initial-state shift in r²SCAN, and the change in that from the perfect film, in eV", "rows": ["O 157 (InGaZn, was InGa2Zn) 1.93 -0.16 -0.31", "Ga 38 (4 O, was 5 O) 1.98 -0.09 -0.06", "Zn 50 (4 O) 2.12 -0.04 -0.31", "O 163 (InGaZn) 2.12 0.09 0.10", "O 138 (Ga2Zn, was InGa2Zn) 2.56 -0.08 -0.09", "Zn 66 (4 O) 2.71 -0.01 -0.25", "O 85 (Ga2Zn2) 2.82 -0.03 -0.18", "O 165 (In3Ga) 3.01 0.23 -0.20", "Ga 25 (5 O) 3.11 -0.25 -0.18", "O 79 (InGaZn, was In2GaZn) 3.13 -0.47 -0.45", "In 18 (5 O) 3.28 0.18 0.15", "O 113 (In2Zn2) 3.35 0.26 -0.04", "O 86 (Ga2Zn) 3.47 -0.22 -0.32", "Ga 40 (4 O) 3.62 -0.27 -0.30", "In 21 (5 O) 3.62 0.17 -0.11", "O 119 (In2Zn) 3.63 -0.41 -0.43", "Zn 62 (4 O, was 5 O) 3.65 0.20 0.03", "O 144 (InGa2) 3.75 -0.20 -0.22", "O 128 (In2Ga) 3.82 -0.28 0.10"]}, "initial-state_shifts_in_r²SCAN_of_the_cell's_95_O": {"mean_change_from_the_perfect_film_of_the_12_within_4_Å_eV": -0.21, "greatest_eV": {"here": 1.11, "at_the_same_sites_in_the_perfect_film": 1.07}, "number_over_+0.8_eV": {"here": 1, "at_the_same_sites_in_the_perfect_film": 1}}, "rough_addition_to_the_shifts_beside_the_defect_if_it_were_alone,_with_no_background_or_free_carriers,_as_a_point_charge_in_the_film's_calculated_static_permittivity_eV": 0.41, "mean_seconds_for_one_hole_on_16_vCPUs,_with_the_last_two_starting_from_r²SCAN's_orbitals": {"the start in PBEsol": 286, "r²SCAN": 471, "LAK": 541, "HSE06": 3156}, "run_times": ["r²SCAN ground state, with core levels and field gradients, in VASP, 2 runs (167 to 168 atoms): 822 to 847 s each on 16 vCPUs (AMD EPYC).", "single points with a core hole in r²SCAN, then LAK, then HSE06, in VASP, 2 runs (167 atoms): 4,316 to 4,595 s each on 16 vCPUs (AMD EPYC).", "LAK ground state, with core levels and field gradients, in VASP (167 atoms): 948 s on 16 vCPUs (AMD EPYC).", "HSE06 ground state, with core levels and field gradients, in VASP (167 atoms): 2,850 s on 16 vCPUs (Intel Xeon)."]}